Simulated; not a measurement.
{"formula": "PuIn3", "space_group": "Pm-3m", "property": "altermagnetism and spin splitting", "method": {"name": "r²SCAN", "program": "dft", "known_error": "Its classing of a given order agreed with a second analysis for all 137 antiferromagnets in our tests, so it is as sure as the calculated order and structure."}, "notes": ["These values belong to the calculated collinear order, which may well not be the real one, and another order would have others.", "The values leave out spin–orbit coupling.", "The remaining notes are on the crystal's structure and ground state.", "A partly filled 5f shell has several states in r²SCAN, and a calculation can end in one that is up to 0.1 eV per atom above the lowest, with another gap and another ranking of the magnetic orders. In our tests, r²SCAN's volumes for metals with moments on plutonium ran from 6% too small to 10% too large.", "The moments on plutonium are the spins alone, without the orbital moment, which opposes the spin and is usually as large or larger. The real moments on plutonium, and their order, may be quite different, and in many such metals they vanish. With five 5f electrons plutonium's real moment is about 1 μB at most, and with six it is zero, so a larger spin here doesn't mean a larger real moment.", "DFT can miss strong correlation in the 5f bands of plutonium, so the real states at the Fermi level may be quite different.", "r²SCAN can give a metal moments that are too large, or that the real one lacks, and can choose the wrong order."], "caution": "The crystal's structure or ground state is in some doubt; see the notes after the results.", "values": {"is_altermagnet": false, "largest_spin_moment_within_a_sphere_μB": 5.3}, "structure": {"cell": {"a": 4.65}, "sites": [["Pu", "1a", 0, 0, 0], ["In", "3c", 0, 0.5, 0.5]], "relaxed_in": "r²SCAN", "starting_structure": "a measured one from the Crystallography Open Database"}, "ground_state": {"method": "r²SCAN", "program": "dft", "energy_above_hull_meV_per_atom": 0, "magnetic_order": "antiferromagnetic"}, "notes_on_the_results": {"notes": ["In the calculated order, spins are opposed in 2/3 of the Pu–Pu pairs at 4.65 Å and in 2/3 at 6.58 Å. The real crystal's pattern can be another.", "It isn't an altermagnet, since a translation takes one spin's atoms to the other's, which makes the two spins' bands the same at every k-point. None of the orders that were searched is one.", "The remaining notes are on the crystal's structure and ground state.", "Learned potentials relaxed some other structures of this formula and put them higher, and DFT didn't calculate them, so one may still be lower.", "In its magnetic order, a distortion strains the crystal by up to 0.3%, which is averaged out in the structure that is given."]}}